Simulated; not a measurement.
{"formula": "C22H18CdN8O8", "space_group": "P-1", "property": "spin–orbit splittings at the band edges", "method": {"name": "r²SCAN with spin–orbit coupling", "program": "dft", "known_error": "In our tests on 11 semiconductors with no atom heavier than tellurium, r²SCAN's split-off energies were typically 5% under the measured ones (in Carrier and Wei, arXiv:cond-mat/0403409), while its gaps are usually too narrow, and its spin splittings have had only one test against measurement (Sakano et al., arXiv:1205.3005)."}, "notes": ["The bands, and so the gap, were made self-consistent with spin–orbit coupling, with no atom moved.", "The crystal has an inversion, which with time reversal keeps every level twofold, so no band's spins are split.", "Coordinates of k are in the reciprocal axes of the conventional cell.", "The remaining notes are on the crystal's structure and ground state.", "The gap in r²SCAN+rVV10 is typically 20 to 30% too narrow, by our tests."], "caution": "The crystal's structure or ground state is in some doubt; see the notes after the results.", "structure": {"cell": {"a": 7.555, "b": 7.877, "c": 9.797, "alpha": 91.28, "beta": 95.74, "gamma": 109.3}, "sites": [["Cd", "1a", 0, 0, 0], ["C", "2i", 0.0184, 0.3409, 0.2117], ["C", "2i", 0.081, 0.4586, 0.3275], ["C", "2i", 0.1173, 0.1247, 0.3197], ["C", "2i", 0.1692, 0.4073, 0.4417], ["C", "2i", 0.1866, 0.2359, 0.4398], ["C", "2i", 0.2983, 0.8239, 0.1276], ["C", "2i", 0.3102, 0.0315, 0.5777], ["C", "2i", 0.4312, 0.8093, 0.2303], ["C", "2i", 0.4284, 0.1329, 0.1385], ["C", "2i", 0.4371, 0.8697, 0.7556], ["C", "2i", 0.4368, 0.0338, 0.7062], ["O", "2i", 0.1376, 0.2186, 0.8454], ["O", "2i", 0.2667, 0.4571, 0.9849], ["O", "2i", 0.2504, 0.8971, 0.4984], ["O", "2i", 0.3368, 0.4578, 0.7754], ["N", "2i", 0.0387, 0.1787, 0.2079], ["N", "2i", 0.2485, 0.3801, 0.8705], ["N", "2i", 0.2772, 0.1892, 0.5562], ["N", "2i", 0.2937, 0.982, 0.0832], ["H", "2i", 0.0484, 0.6224, 0.8806], ["H", "2i", 0.0645, 0.5902, 0.3279], ["H", "2i", 0.1265, -0.009, 0.314], ["H", "2i", 0.1884, 0.7041, 0.0818], ["H", "2i", 0.2238, 0.4983, 0.5323], ["H", "2i", 0.3092, 0.2815, 0.6382], ["H", "2i", 0.3374, 0.7446, 0.7093], ["H", "2i", 0.4225, 0.6769, 0.2628], ["H", "2i", 0.4238, 0.2598, 0.1007]], "relaxed_in": "r²SCAN+rVV10", "starting_structure": "a measured one from the Crystallography Open Database"}, "values": {"r²SCAN_gap_without_the_coupling_eV": 2.95, "r²SCAN_gap_with_the_coupling_eV": 2.94, "valence_top_at": "near k = (−0.58, 0.42, 0.42)", "conduction_bottom_at": "zone-boundary point k = (0.5, 0, −0.5)", "valence_spin_splitting_meV": 0, "valence_spin_splitting_coefficient_α_eV_Å": 0, "conduction_spin_splitting_meV": 0, "conduction_spin_splitting_coefficient_α_eV_Å": 0}, "ground_state": {"method": "r²SCAN+rVV10", "program": "dft", "energy_above_hull_meV_per_atom": 347, "magnetic_order": "none"}, "notes_on_the_results": {"notes": ["Without the coupling, neither edge is a threefold level that lies clear of the other bands, so no split-off energy is given.", "The remaining notes are on the crystal's structure and ground state.", "The crystal's relaxation moved far from the starting structure.", "Its volume ends 6% smaller than in the measured structure from which it began. The calculation leaves out thermal and zero-point expansion."]}, "run_times": {"this_property": ["r²SCAN single point, 2 runs (57 atoms): 10 s (18 k-points) and 19 s (80 k-points) on 16 vCPUs (AMD EPYC).", "r²SCAN single point with band energies, 3 runs (57 atoms, 18 k-points): from 12 s (bands at 15 k-points) to 31 s (bands at 108 k-points) on 16 vCPUs (AMD EPYC), summing to 64 s.", "r²SCAN+SOC single point with band energies (57 atoms, 18 k-points, with a search for the band edges over many further k-points): 33 s on 16 vCPUs (AMD EPYC).", "Together these used 34 vCPU-minutes."]}}